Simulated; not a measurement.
{"formula": "CaAu2ZnAl2", "space_group": "P-3m1", "property": "optical response and colour of a metal", "method": {"name": "r²SCAN", "program": "dft", "known_error": "In our tests on 21 metals, its reflectance near 633 nm missed the measured one by 4 percentage points in the median, but by 19 to 28 in copper, TiN and AuAl₂, and in an earlier test by 38 in VN."}, "notes": ["The spectrum is that of independent particles, without local fields or spin–orbit coupling. The free electrons' damping isn't calculated, but taken as 0.1 eV. The transitions between bands are smeared by 0.1 eV, and their lifetimes, which would smooth peaks and dips, are left out.", "A reflectance is a flat surface's at normal incidence, and the colour is that of its mirror reflection in daylight. They and ε are means over polarisations. The film is free-standing and has that mean ε, and the sunlight is AM1.5G. The sphere is far smaller than the wavelength, and a value for a range is a mean over photon energy. The dip is the lowest clear local minimum from 390 to 750 nm, and its place is only rough.", "r²SCAN puts the filled d bands of Au too high, so any transitions from them begin too low, in a true metal by some tenths of an eV.", "The lowest plasmon is taken as the first energy at which ε₁ rises through zero with an ε₂ under 2, or under 5 if that zero is sharp. The strongest peak of energy loss can lie far higher. Over 8 eV ε₁ often grazes zero, so the plasmon can be many eV wide, and another zero could have counted. Its energy hasn't been tested against measurement."], "structure": {"cell": {"a": 4.365, "c": 7.064}, "sites": [["Ca", "1a", 0, 0, 0], ["Au", "2d", "1/3", "2/3", 0.2937], ["Zn", "1b", 0, 0, 0.5], ["Al", "2d", "1/3", "2/3", 0.6816]], "relaxed_in": "r²SCAN", "starting_structure": "a calculated one from the Alexandria database"}, "values": {"unscreened_plasma_energy_of_free_electrons_eV": 6.18, "least_unscreened_plasma_energy_over_polarisations_eV": 2.95, "polarisation_of_plasmon_and_onset": "across c", "lowest_plasmon_eV": 12.96, "interband_onset_eV": null, "reflectance_percent": {"450 nm": 60, "550 nm": 65, "633 nm": 62, "650 nm": 61}, "permittivity_at_633_nm": {"ε1": -2.0, "ε2": 24}, "dip_in_reflectance": {"wavelength_nm": 440, "reflectance_percent": 60}, "interband_ε2": {"0.5 eV": 50, "0.75 eV": 33, "1 eV": 16, "1.25 eV": 19, "1.5 eV": 17, "2 eV": 24, "3 eV": 13, "5 eV": 4.1}, "plasmonic_quality_−ε1/ε2_at_633_nm": 0.08, "colour_CIELAB": {"L*": 84, "a*": -2, "b*": 3, "C*": 4}, "sunlight_absorbed_by_an_opaque_piece_percent": 33, "daylight_through_a_10_nm_film_percent": 20, "width_of_hyperbolic_range_eV": 0.58, "absorption_of_a_small_sphere_in_water_um2_per_um3": {"400 to 700 nm": 14, "700 to 1350 nm": 3.5}, "mean_interband_ε2_from_800_to_2500_nm": 25}, "ground_state": {"method": "r²SCAN", "program": "dft", "energy_above_hull_meV_per_atom": 68, "magnetic_order": "none"}, "notes_on_the_results": {"notes": ["The free electrons' plasma energy is 6.18 eV (7.3 across c and 3.0 along c). The plasmon is given for light polarised across c, where the crystal conducts best. With the transitions between bands, the lowest plasmon lies at 12.96 eV, where that polarisation's ε₁ rises through zero and ε₂, with the free electrons' part, is 1.1.", "Up to 8 eV, the mean ε₂ of the transitions between bands has local peaks of 54 at 0.4 eV and 23 at 2.0 eV. For light polarised across c, the ε₂ of the transitions between bands is already over 1 at 0.3 eV, the lowest energy that is looked at, so no onset is given. A clear window, in which it stays under 1 just above the plasmon, is looked for only where the plasmon lies under 5 eV.", "At 633 nm, by axis, ε is −10 + 20i across c and 14 + 31i along c. Depending on the polarisation, it reflects 65% across c and 56% along c, a contrast of 9 points.", "The absorption of a small sphere of it in water has no strong, clear peak between 0.5 and 5 eV, but rises to 129 μm² per μm³ by 5 eV. The sphere's plasmon needs ε₁ near −3.5 and a small ε₂.", "From 0.78 eV to 1.36 eV the crystal is hyperbolic: ε₁ is negative for one polarisation and positive for another, and in both larger in size than ε₂. The loss matters least at 1.02 eV, where ε is −50 + 25i across c and 19 + 9.3i along c. Its lower end is set by the positive ε₁, and just beyond it ε is 9.2 + 9.6i along c. Its upper end is set by the positive ε₁, and just beyond it ε is 20 + 20i along c."]}, "run_times": {"this_property": ["r²SCAN single point with independent-particle optics (6 atoms, 600 k-points, 74 bands, k·p interpolation between the k-points): 36 s on 4 vCPUs (Intel Xeon)."]}}